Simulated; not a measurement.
{"formula": "TbPt2Ge2", "space_group": "P4/nmm", "property": "relaxed structure and formation energy", "method": {"name": "r²SCAN", "program": "our DFT code", "known_error": "On compounds of trivalent lanthanides with 4f in the core in our tests, it missed measured volumes by 1.5% and five formation enthalpies by 0.1 eV per atom on average. Its competing phases and elements may have used one too. Put on one zero, their energies agreed within 0.13 meV per atom in nine of ten, but about one magnetic run in fifty ended in another state."}, "notes": ["A learned potential took the relaxation's first steps, and DFT finished it. No distortion of lower symmetry was looked for, except any that an order of spins or orbitals brings, so the crystal may be unstable against one.", "The values with spin–orbit coupling rest on a further run, with no atom moved. All the others leave it out. In our tests on six compounds, our DFT code and VASP differed by 0.01 eV per atom on average in the coupling's effect on the formation energy. The coupling's change in the states at the Fermi level is from a coarse mesh of k-points, which in our tests left it up to 0.06 per eV per atom off.", "The hull is built from a list of measured and predicted phases of these elements, in the same method. Most of those were relaxed by a learned potential and then loosely by DFT, which in a few left the potential's cell as it was.", "The states at the Fermi level are averaged over about 0.1 eV.", "A label such as Pt1 counts that element's sites, in the structure's order.", "The formation energy is relative to hcp Tb (taken without spin, though weak 5d moments would lower it by about 20 meV per atom), fcc Pt and diamond Ge.", "The relaxed crystal is itself among the listed phases, one from the Materials Project.", "Tb is calculated as trivalent, with its 4f electrons held in the core, so their moment and levels are left out. Its PAW file is pslibrary's, regenerated with an added f projector that was set by agreement with VASP.", "Holding 4f in the core leaves false steps in formation energy from one lanthanide to the next. The energy above the hull mostly cancels these steps. A frozen 4f shell overstates the lanthanides' contraction. In our r²SCAN tests against measured cells, insulators' volumes were typically 2% too large with Pr or Nd and 1 to 2% too small with Dy to Tm, against 0.5% too large with Y, La or Lu.", "Its values with spin–orbit coupling are our DFT code's without it, plus the changes that VASP finds in r²SCAN, since our DFT code can't add it with our PAW files that hold 4f electrons in the core."], "values": {"formation_energy_eV_per_atom": -0.951, "energy_above_hull_meV_per_atom": 16, "band_gap_eV": 0.0, "states_at_fermi_level_per_eV_per_atom": 0.5, "unenhanced_sommerfeld_coefficient_mJ_per_K2_per_mol_of_atoms": 1.17, "density_g_per_cm3": 12.52, "volume_Å3_per_atom": 18.42, "magnetic_order_without_4f_moments": "none", "formation_energy_with_spin_orbit_eV_per_atom": -0.925, "band_gap_with_spin_orbit_eV": 0.0, "states_at_fermi_level_with_spin_orbit_per_eV_per_atom": 0.51, "dimensions_of_bonding": 3, "is_polar": false, "nearest_neighbours_Å": {"Pt–Ge": 2.42, "Tb–Ge": 3.26}, "neighbours": {"Tb": "8 Ge (4 at 3.26 and 4 at 3.29 Å) and 8 Pt (4 at 3.28 and 4 at 3.30 Å) [1 more Ge at 3.82 Å]", "Pt1": "4 Ge at 2.52 Å, 4 Pt at 3.04 Å and 4 Tb at 3.30 Å", "Pt2": "5 Ge (1 at 2.42 and 4 at 2.48 Å) and 4 Tb at 3.28 Å", "Ge1": "4 Pt at 2.48 Å, 4 Ge at 3.04 Å and 4 Tb at 3.29 Å", "Ge2": "5 Pt (1 at 2.42 and 4 at 2.52 Å) and 4 Tb at 3.26 Å [1 more Tb at 3.82 Å]"}, "lowest_mixture_of_other_formulas": [{"formula": "TbPtGe", "space_group": "Pmmn", "share_of_atoms": 0.6, "formation_energy_eV_per_atom": -1.25, "structure_is_by_analogy": true}, {"formula": "PtGe", "space_group": "Pnma", "share_of_atoms": 0.4, "formation_energy_eV_per_atom": -0.471, "structure_is_from": "the Materials Project"}], "energy_above_that_mixture_meV_per_atom": -13}, "structure": {"origin_choice": 2, "cell": {"a": 4.297, "c": 9.977}, "sites": [["Tb", "2c", 0.25, 0.25, 0.2505], ["Pt", "2a", 0.75, 0.25, 0], ["Pt", "2c", 0.25, 0.25, 0.625], ["Ge", "2b", 0.75, 0.25, 0.5], ["Ge", "2c", 0.25, 0.25, 0.8676]], "relaxed_in": "r²SCAN", "before_relaxation": {"source": "a calculated one from the Open Quantum Materials Database", "space_group": "P4/nmm", "origin_choice": 2, "cell": {"a": 4.312, "c": 10.129}, "sites": [["Tb", "2c", 0.25, 0.25, 0.2481], ["Pt", "2a", 0.75, 0.25, 0], ["Pt", "2c", 0.25, 0.25, 0.6284], ["Ge", "2b", 0.75, 0.25, 0.5], ["Ge", "2c", 0.25, 0.25, 0.8676]]}}, "notes_on_the_results": {"notes": ["The crystal lies 16 meV per atom above another structure of this formula, one built by analogy with a form of LaPt₂Ge₂, in space group P2_1/c. That structure has a formation energy of −0.967 eV per atom and 18.5 Å³ per atom, and is listed with 20 atoms in its primitive cell. On its own mesh of k-points, that structure's gap is zero in r²SCAN.", "The TbPtGe in the mixture lies 9 meV per atom below a measured form, which is in space group Pnma (COD 1521736).", "No lower state came from starting with parallel or opposed spins."]}, "run_times": {"relaxation_and_ground_state": ["The learned potential PET-OMat, first guess at the structure, which DFT may not use (10 atoms): 10 s on 4 vCPUs (AMD EPYC).", "Our DFT code, r²SCAN single point, 9 runs (10 atoms): from 8 s (192 k-points, light settings) to 21 s (486 k-points) on 4 vCPUs (AMD EPYC), summing to 2.0 min.", "Our DFT code, r²SCAN single point, 3 runs (20 atoms, spin-polarised, light settings): from 12 s (98 k-points) to 16 s (96 k-points) on 16 vCPUs (AMD EPYC), summing to 43 s.", "Our DFT code, r²SCAN relaxation, 2 runs (10 atoms, 196 k-points, spin-polarised, 7 steps): 19 to 20 s each on 16 vCPUs (AMD EPYC).", "Our DFT code, r²SCAN relaxation (10 atoms, 196 k-points, 2 steps): 15 s on 4 vCPUs (AMD EPYC).", "Our DFT code, r²SCAN single point with band energies (10 atoms, 256 k-points, bands at 126 k-points): 11 s on 16 vCPUs (AMD EPYC)."]}}